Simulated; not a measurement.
{"formula": "Sr4Ce3PuN8", "space_group": "R-3m", "property": "band gap", "method": {"name": "HSE06, without phonons or spin–orbit coupling", "program": "dft", "known_error": "We have no test on such magnets, and in our tests on four magnetic dioxides of actinides HSE06 missed the measured gap by 0.3 eV on average."}, "notes": ["Whether the gap is direct is left open, since the calculated cell is nearly 4 copies of a smaller one, whose bands it folds together.", "HSE06 with spin–orbit coupling isn't set up here for magnets.", "Spin–orbit coupling, which is left out, splits a partly filled f shell, and may change this gap markedly.", "The remaining notes are on the crystal's structure and ground state.", "A partly filled 5f shell has several states in r²SCAN, and a calculation can end in one that is up to 0.1 eV per atom above the lowest, with another gap and another ranking of the magnetic orders.", "r²SCAN puts the filled 5f levels of plutonium too high and the empty ones too low, so the real gap may be much wider than r²SCAN's.", "r²SCAN can choose the wrong magnetic order, or give one to a crystal that really has none."], "caution": "The crystal's structure or ground state is in some doubt; see the notes after the results.", "structure": {"cell": {"a": 7.246, "c": 17.944}, "sites": [["Sr", "3a", 0, 0, 0], ["Sr", "9e", 0.5, 0, 0], ["Ce", "9d", 0.5, 0, 0.5], ["Pu", "3b", 0, 0, 0.5], ["N", "6c", 0, 0, 0.2356], ["N", "18h", 0.1646, 0.8354, 0.5688]], "relaxed_in": "r²SCAN", "starting_structure": "a calculated one from the Alexandria database"}, "values": {"band_gap_eV": 1.47, "gap_type": null, "least_direct_gap_eV": null, "band_gap_with_spin_orbit_eV": null}, "ground_state": {"method": "r²SCAN", "program": "dft", "energy_above_hull_meV_per_atom": 7, "band_gap_eV": 0.73, "band_gap_with_spin_orbit_eV": 0.59, "magnetic_order": "ferromagnetic", "kind_of_order_is_decided_in_this_method": false}, "notes_on_the_results": {"notes": ["The remaining notes are on the crystal's structure and ground state.", "The ground state's moments on plutonium are the spins alone, without the orbital moments that spin–orbit coupling brings. The real moments on plutonium, and their order, may be quite different, or they may vanish.", "The magnetic order is undecided, since an order that lay near or below parallel spins in rougher runs has no final run on this structure.", "A distortion to a lower symmetry shifts atoms by up to 0.03 Å, which is averaged out in the structure that is given.", "A run with spin–orbit coupling can settle in several states, so it was started both afresh and from the saved density of a run without the coupling. The start from the density gives the values with the coupling, since it ended 14 meV per Pu atom below the fresh start, which had a gap of 0.69 eV. These starts can't rule out a still lower state. Each run that read the density was on the DFT code, and its time includes a repeat of the run that saved it."]}, "run_times": {"this_property": ["HSE06 single point with band energies, 2 runs (16 atoms, 3×3×3 k-mesh, bands at 8 k-points, spin-polarised): 11 to 15 min each on 16 vCPUs (Intel Xeon).", "PBEsol+U single point, 2 runs (16 atoms, 2×2×2 k-mesh, spin-polarised): 29 to 43 s each on 4 vCPUs (Intel Xeon).", "PBEsol+U search for the lowest filling of the orbitals (16 atoms, 2×2×2 k-mesh, spin-polarised, light settings): 94 s on 4 vCPUs (Intel Xeon).", "Together these used 7.1 vCPU-hours."]}}